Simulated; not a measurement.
{"formula": "ScFeIn2", "space_group": "Cmcm", "property": "Bader charges", "method": {"name": "r²SCAN, with Bader's analysis of the density", "program": "our DFT code", "known_error": "In our tests on over 100 crystals, our DFT code's and VASP's mean charges of an element differed by 0.01 e in the median, and by about 0.3 e at most, in perchlorates, where our DFT code's match a calculation with all the electrons."}, "notes": ["A Bader charge is not an oxidation state: in a salt it's usually smaller, and in an alloy it also counts how the atoms share the space.", "Our own script averages the atoms' charges, and gives any maximum of the density on a bond between two like atoms of a non-metal or metalloid to those atoms.", "Electrons between the atoms, as in an electride, count as an atom's unless the density has a maximum there.", "The remaining notes are on the crystal's structure and ground state.", "r²SCAN puts the magnetic metals Cr, Fe and Co too low in energy beside many of their compounds, so one that has been made can seem unstable, most of all where that element is among its competing phases.", "r²SCAN can give a metal moments that are too large, or that the real one lacks, and can choose the wrong order."], "structure": {"cell": {"a": 4.163, "b": 10.377, "c": 7.422}, "sites": [["Sc", "4c", 0, 0.0745, 0.25], ["Fe", "4c", 0, 0.7852, 0.25], ["In", "8f", 0, 0.3642, 0.0492]], "relaxed_in": "r²SCAN", "starting_structure": "a guess, made by putting other elements into a known structure and scaling its cell"}, "values": {"mean_charges_e": {"Sc": 1.48, "Fe": -0.55, "In": -0.47}, "mean_basin_volumes_Å3": {"Sc": 13.2, "Fe": 18.1, "In": 24.5}}, "ground_state": {"method": "r²SCAN", "program": "our DFT code", "energy_above_hull_meV_per_atom": 208, "magnetic_order": "ferromagnetic"}, "run_times": {"this_property": ["Our DFT code, r²SCAN single point with Bader charges (8 atoms, 576 k-points, spin-polarised): 33 s on 16 vCPUs (AMD EPYC)."]}}